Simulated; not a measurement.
{"formula": "LaV3O9", "space_group": "P2_1/m", "property": "core-level shift in X-ray photoemission", "of": {"line": "V 2p", "reference": "vanadium, in space group 229"}, "method": {"name": "r²SCAN without spin–orbit coupling, with a core electron taken out of one atom in a supercell of 78 atoms, and the valence electrons relaxed (ΔSCF). Our own script subtracts the reference crystal's result", "program": "VASP 6.6.1, with our DFT code and pydefect 0.10.1 for a charged supercell's images", "known_error": "In our tests on 16 lines of oxides with a gap, 11 shifts were 0.4 to 1.5 eV above the measured ones, by 1.1 on average, and the others, which were Ti's and those of the narrow-gap Bi₂O₂Se, were up to 0.8 below them."}, "notes": ["The hole leaves the supercell charged. The screening part includes a correction of +0.46 eV for its periodic images, with the electrons' permittivity of 4.0 to 4.6 that our DFT code gives in r²SCAN.", "Counted from the valence band's top, as the known error's measurements of such crystals are too, a shift tells as much of that top as of the atom's charge. Counted from the Fermi level, as most spectra are, the line would lie higher by up to that top's real distance from the conduction band. The top is r²SCAN's, whose error differs between kinds of state, so a small shift between two crystals with unlike tops may be the functional's.", "The sites of V are numbered as the structure lists them, and a value without a site is the mean over its atoms.", "A positive shift is a higher binding energy than the reference's. The initial-state part is from the level's depth in the ground state, and the screening part is positive where the hole is screened less well than in the reference. Satellites, vibrations and surfaces are left out.", "The level's depth is from the crystal's own cell, and the screening part from two runs of the supercell with the same settings, with the hole and without. There the hole's atom is a species of its own, and the others may have softer PAW files.", "The reference was calculated at its measured structure.", "The remaining notes are on the crystal's structure and ground state.", "In our tests on thirteen oxides of pentavalent V, the gap in r²SCAN was from 13% narrower than the measured one to 30% wider, and more often wider."], "structure": {"cell": {"a": 4.974, "b": 9.489, "c": 7.44, "beta": 100.25}, "sites": [["La", "2e", 0.0784, 0.25, 0.0009], ["V", "2e", 0.7358, 0.25, 0.3487], ["V", "4f", 0.4441, 0.5725, 0.3011], ["O", "2e", 0.0654, 0.25, 0.3532], ["O", "2e", 0.6141, 0.25, 0.125], ["O", "2e", 0.7165, 0.25, 0.723], ["O", "4f", 0.2227, 0.0089, 0.1442], ["O", "4f", 0.2817, 0.1096, 0.7815], ["O", "4f", 0.3883, 0.5926, 0.5598]], "relaxed_in": "r²SCAN", "starting_structure": "a calculated one from the Materials Project"}, "values": {"binding_energy_from_the_valence_band_top_eV": 514.5, "binding_energy_shift_eV": 2.4, "initial_state_part_eV": 0.44, "screening_part_eV": 1.96, "binding_energy_from_the_valence_band_top_by_site_eV": {"V1": 514.52, "V2": 514.49}, "binding_energy_shift_by_site_eV": {"V1": 2.42, "V2": 2.39}, "initial_state_part_by_site_eV": {"V1": 0.41, "V2": 0.46}, "screening_part_by_site_eV": {"V1": 2.01, "V2": 1.93}, "counted_from": "the valence band's top", "reference_counted_from": "the Fermi level"}, "ground_state": {"method": "r²SCAN", "program": "our DFT code", "energy_above_hull_meV_per_atom": 14, "magnetic_order": "none"}, "run_times": {"this_property": ["Our DFT code, r²SCAN DFPT permittivity and Born charges with their ground state (26 atoms, 63 k-points, 63-point k-mesh for the density and further k-points of its own for the field's response): 25 s on 16 vCPUs (AMD EPYC).", "pydefect, image-charge correction: 1 s on 4 vCPUs (AMD EPYC).", "Its runs, timed or not, include those on its reference."]}}